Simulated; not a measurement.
{"formula": "Ta2GaC", "space_group": "P6_3/mmc", "property": "lattice thermal conductivity", "of": {"temperature_K": 300}, "method": {"name": "the phonons' Boltzmann equation with three-phonon, four-phonon and isotope scattering but none by electrons, and wave-like tunnelling between branches, on forces from r²SCAN", "program": "The DFT code, phono3py 4.13 and FourPhonon 1.3, with our own scripts for the force constants", "known_error": "In our test on six metals, against the lattice's part in published calculations that have the electrons' scattering, three came within 15% and three were about 2 to 4 times too high, and four carbides and nitrides that we checked for their high values were 4 to 9 times too high."}, "notes": ["The crystal is taken as perfectly ordered, and any mixing of its elements on one kind of site, as in a solid solution, would usually lower the conductivity, and greatly if their masses differ widely.", "The conductivity is a mean over directions, for the perfect lattice as it is at 0 K, whether or not that survives to this temperature.", "The force constants were fitted to the forces in 78 randomly displaced supercells, without the long-range forces of Born charges, which need a gap.", "In r²SCAN the crystal has no gap, or one of under 0.1 eV. Heat that electrons carry, which is most of a good metal's, is left out, and so is their scattering of phonons. In our test, InAs, InSb and black phosphorus, whose calculated gaps are under 0.1 eV, came within 13% of their measured conductivities. Cu, TiC and θ-TaN came within 15% of the lattice's part in published calculations that have that scattering, but W was 4 times as high. Al was about 2 to 3.5 times as high as published even without it.", "The strongest bonds set the cubic forces' share, which says little of a loosely held atom.", "The carriers' medians are weighted by the heat that each mode carries, and that of the free path needn't be the product of the other two. These medians follow whichever modes still carry the heat, so more scattering can raise them.", "Branches are counted from the lowest at each wavevector.", "The phonons' mesh has 1,445 wavevectors, and a listed mode's share of the heat is that of all its equivalent wavevectors together. The modes nearest Γ also stand for the longer waves that the mesh misses, so their shares, and those of the lowest frequencies, depend on the mesh.", "Tunnelling between branches is in the conductivity, and is left out of the shares of the heat and of the medians. Tunnelling isn't calculated again for any figure in grains, with one isotope or without four-phonon scattering.", "The grains' walls are taken to scatter every phonon.", "The heat capacity and the diffusivity too are the vibrations' alone.", "The supercells' electrons are smeared by 0.2 eV, which weakens any anomaly that comes from the Fermi surface.", "Wavevectors q are in the reciprocal axes of the conventional cell.", "The values leave out spin–orbit coupling."], "caution": "Some of these results are doubtful; see the notes after them.", "structure": {"cell": {"a": 3.105, "c": 13.572}, "sites": [["Ta", "4f", "1/3", "2/3", 0.5909], ["Ga", "2c", "1/3", "2/3", 0.25], ["C", "2a", 0, 0, 0]], "relaxed_in": "r²SCAN", "starting_structure": "a calculated one from the Materials Project"}, "values": {"conductivity_W_per_m_K": 20, "conductivity_by_axis_W_per_m_K": {"a": 22, "b": 22, "c": 15}, "isotopically_pure_conductivity_W_per_m_K": 20, "conductivity_in_100_nm_grains_W_per_m_K": 12, "lattice_thermal_diffusivity_mm2_per_s": 8.1, "isochoric_heat_capacity_MJ_per_m3_K": 2.44, "heat_carriers": {"median_free_path_nm": 49, "median_speed_km_per_s": 2.2, "median_lifetime_ps": 23, "percent_of_heat_capacity_that_carries_half_the_heat": 4.2}, "frequency_below_which_heat_is_carried_cm-1": {"50%": 99, "90%": 161}, "percent_of_heat_by_frequency_cm-1": {"0 to 40": 21, "40 to 60": 8, "60 to 80": 13, "80 to 100": 9, "100 to 120": 12, "120 to 140": 11, "140 to 160": 17, "160 to 180": 8, "over 180": 2}, "percent_of_heat_by_branch": {"1": 15, "2": 11, "3": 14, "4": 7, "5": 8, "6": 7, "7 to 24": 39}, "modes_that_carry_the_most_heat": [{"branch": 3, "at": "q = (1/17, 0, 0)", "equivalent_wavevectors": 6, "frequency_cm-1": 36, "speed_km_per_s": 4.9, "lifetime_ps": 120, "percent_of_heat": 4.6}, {"branch": 1, "at": "q = (1/17, 0, 0)", "equivalent_wavevectors": 6, "frequency_cm-1": 23, "speed_km_per_s": 3.0, "lifetime_ps": 240, "percent_of_heat": 3.4}, {"branch": 2, "at": "q = (1/17, 0, 1/5)", "equivalent_wavevectors": 12, "frequency_cm-1": 28, "speed_km_per_s": 3.1, "lifetime_ps": 120, "percent_of_heat": 2.9}, {"branch": 1, "at": "q = (1/17, 0, 1/5)", "equivalent_wavevectors": 12, "frequency_cm-1": 24, "speed_km_per_s": 2.9, "lifetime_ps": 130, "percent_of_heat": 2.6}, {"branch": 2, "at": "q = (1/17, 0, 0)", "equivalent_wavevectors": 6, "frequency_cm-1": 25, "speed_km_per_s": 3.4, "lifetime_ps": 94, "percent_of_heat": 1.7}, {"branch": 3, "at": "q = (1/17, 0, 1/5)", "equivalent_wavevectors": 12, "frequency_cm-1": 47, "speed_km_per_s": 5.1, "lifetime_ps": 26, "percent_of_heat": 1.7}, {"branch": 3, "at": "q = (1/17, 1/17, 0)", "equivalent_wavevectors": 6, "frequency_cm-1": 61, "speed_km_per_s": 4.5, "lifetime_ps": 67, "percent_of_heat": 1.4}, {"branch": 3, "at": "q = (0, 0, 1/5)", "equivalent_wavevectors": 2, "frequency_cm-1": 25, "speed_km_per_s": 5.0, "lifetime_ps": 160, "percent_of_heat": 1.4}], "heat_capacity_weighted_anharmonic_linewidth_percent_of_frequency": 0.58, "cubic_forces_at_classical_thermal_displacements_percent_of_harmonic": 13, "four_phonon_percent_of_heat_carrying_phonons_scattering": 8, "tunnelling_percent_of_conductivity": 1}, "ground_state": {"method": "r²SCAN", "program": "dft", "energy_above_hull_meV_per_atom": 0, "magnetic_order": "none"}, "notes_on_the_results": {"notes": ["Its phonons live so long that scattering by electrons, which is left out, may well dominate. So the conductivity may be several times too high, and fall too fast with temperature.", "The conductivity would be 10% higher without four-phonon scattering, and 5% lower in the relaxation-time approximation.", "Our own correction for the longest sound waves, which phono3py's mesh samples poorly, gives 8% of the conductivity.", "A separate calculation of its harmonic spectrum, by frozen waves, found no imaginary mode at its own wavevectors."]}, "run_times": {"this_property": ["Drawing of randomly displaced supercells: 1 s on 4 vCPUs (Intel Xeon).", "r²SCAN single point, 82 runs: from 9 s (24 atoms, 50 k-points) to 3.1 min (40 atoms, 105 k-points) on 16 vCPUs, summing to 43 min.", "phono3py and FourPhonon, phonon Boltzmann transport with three-phonon scattering and randomly sampled four-phonon processes, after a fit of force constants to given forces (8 atoms, 1,445 three-phonon q-points): 2.1 min on 16 vCPUs (Intel Xeon).", "Together these used 12 vCPU-hours."]}}